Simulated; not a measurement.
{"formula": "PdS2O6F2", "space_group": "P-3", "property": "effective masses", "method": {"name": "r²SCAN+rVV10 without spin–orbit coupling or phonons, as the bare bands' conductivity masses, averaged over each edge's carriers at 300 K", "program": "The DFT code and BoltzTraP2 26.3.1", "known_error": "We have no test on magnets or on bands as narrow as its electrons' and holes', whose masses depend strongly on the functional, and whose real carriers often hop as small polarons."}, "notes": ["A carrier's mass is the harmonic mean over directions.", "The distance to the next band is the least at one k-point, among the states within 0.1 eV of the edge.", "A density-of-states mass is that of one band with both spins which would hold as many carriers.", "The moments are held in their order, which a real crystal may have lost at 300 K. Another order, even of nearly the same energy, can halve or double a heavy mass.", "Values are capped at 50 mₑ. A heavier mass is only rough, and the interpolation's noise can make it far too light.", "Coordinates of k are in the reciprocal axes of the conventional cell.", "The remaining notes are on the crystal's structure and ground state.", "Without a U, the gap in r²SCAN+rVV10 of a compound with moments on an open d shell can be several times too narrow.", "r²SCAN+rVV10 can choose the wrong magnetic order, or give one to a crystal that really has none."], "caution": "Some of these results are doubtful; see the notes after them.", "values": {"electron_mass_mₑ": 35, "electron_masses_by_direction_mₑ": {"in the ab plane": 27, "along c": "over 50"}, "electron_density_of_states_mass_mₑ": 26, "effective_density_of_conduction_states_at_300_K_per_cm3": 3.3e+21, "conduction_bottom_at": "near k = (0.31, −0.09, 0.38)", "distance_to_the_next_conduction_band_of_its_spin_eV": 0.0, "distance_to_the_conduction_bottom_of_the_other_spin_eV": 3.09, "hole_mass_mₑ": 3.0, "hole_masses_by_direction_mₑ": {"in the ab plane": 2.0, "along c": "over 50"}, "hole_density_of_states_mass_mₑ": 6.5, "effective_density_of_valence_states_at_300_K_per_cm3": 4.1e+20, "valence_top_at": "M", "distance_to_the_next_valence_band_of_its_spin_eV": 0.24, "distance_to_the_valence_top_of_the_other_spin_eV": 0.64}, "structure": {"cell": {"a": 4.985, "c": 6.909}, "sites": [["Pd", "1a", 0, 0, 0], ["S", "2d", "1/3", "2/3", 0.238], ["O", "6g", 0.0536, 0.3806, 0.189], ["F", "2d", "1/3", "2/3", 0.4635]], "relaxed_in": "r²SCAN+rVV10", "starting_structure": "a calculated one from the Alexandria database"}, "ground_state": {"method": "r²SCAN+rVV10", "program": "dft", "energy_above_hull_meV_per_atom": 0, "magnetic_order": "ferromagnetic", "kind_of_order_is_decided_in_this_method": false}, "notes_on_the_results": {"notes": ["Electrons, whose edge lies at a point near k = (0.31, −0.09, 0.38): 26.9 mₑ in the ab plane and 92 along c, with a harmonic mean of 35.2. Their density-of-states mass, that of one band with both spins which would hold as many carriers as all their valleys do, is 25.9 mₑ. At the edge's own wavevector, the next band of its spin lies 0.08 eV higher. Among the states within 0.1 eV of the edge, that vertical distance falls to zero. The other spin's edge lies about 3.09 eV higher.", "Holes, whose edge lies at M: 2.04 mₑ in the ab plane and 120 along c, with a harmonic mean of 3.03. Their density-of-states mass, that of one band with both spins which would hold as many carriers as all their valleys do, is 6.49 mₑ. At the edge's own wavevector, the next band of its spin lies 0.57 eV lower. Among the states within 0.1 eV of the edge, that vertical distance falls to about 0.24 eV. The other spin's edge lies about 0.64 eV lower.", "The gap of these bands, 1.93 eV, is well under HSE06's, 3.49, so their edges may be other states than the real ones, or have other shapes.", "The remaining notes are on the crystal's structure and ground state.", "The magnetic order is undecided, since the lowest states are too close to rank with confidence."]}, "run_times": {"this_property": ["r²SCAN+rVV10 single point with band energies, 6 runs (11 atoms, 288 k-points, spin-polarised): from 9 s (bands at 1 k-point) to 26 s (bands at 292 k-points) on 16 vCPUs (AMD EPYC), summing to 97 s.", "BoltzTraP2, band interpolation and Boltzmann transport (11 atoms, 4 bands, 579 irreducible k-points): 8 s on 4 vCPUs (AMD EPYC).", "Together these used 26 vCPU-minutes."]}}